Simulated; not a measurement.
{"formula": "Mg2Ru5SiP2", "space_group": "P4/mbm", "property": "electric field gradients and quadrupole couplings", "method": {"name": "r²SCAN", "program": "dft", "known_error": "In our tests on 74 crystals, 83 quadrupole couplings of various elements lay typically 10% from the measured ones, and within 25% four times in five, though small ones can be far off."}, "notes": ["The gradients are for atoms at rest. Vzz is the tensor's principal value of largest size. A coupling is the size of eQVzz/h, for the isotope's tabulated quadrupole moment Q (Stone, IAEA, INDC(NDS)-0833, 2021). A site's number counts its element's sites in the structure's order."], "structure": {"cell": {"a": 9.63, "c": 3.005}, "sites": [["Mg", "4g", 0.1716, 0.6716, 0], ["Ru", "2c", 0, 0.5, 0.5], ["Ru", "8j", 0.0731, 0.2008, 0.5], ["Si", "2a", 0, 0, 0], ["P", "4g", 0.3683, 0.8683, 0]], "relaxed_in": "r²SCAN", "starting_structure": "a calculated one from the Alexandria database"}, "values": {"sites": {"Mg": {"Vzz_1e21_V_per_m2": 0.96, "asymmetry": 0.31, "Vzz_axis": "at right angles to c", "isotope": "25Mg", "quadrupole_coupling_size_MHz": 4.63, "highest_NQR_line_MHz": 1.36}, "Ru1": {"Vzz_1e21_V_per_m2": 2.83, "asymmetry": 0.35, "isotope": "101Ru", "quadrupole_coupling_size_MHz": 31.5, "highest_NQR_line_MHz": 9.22}, "Ru2": {"Vzz_1e21_V_per_m2": -3.5, "asymmetry": 0.05, "isotope": "101Ru", "quadrupole_coupling_size_MHz": 38.9, "highest_NQR_line_MHz": 11.7}, "Si": {"Vzz_1e21_V_per_m2": 3.64, "asymmetry": 0.0}, "P": {"Vzz_1e21_V_per_m2": 1.19, "asymmetry": 0.59}}}, "ground_state": {"method": "r²SCAN", "program": "dft", "energy_above_hull_meV_per_atom": 7, "magnetic_order": "none"}, "notes_on_the_results": {"notes": ["At Ru1, Ru2, Si and P, a coarser mesh of k-points may change the gradient by up to a quarter, or by 0.04 × 10²¹ V/m² where it is small."]}, "run_times": {"this_property": ["r²SCAN single point with electric field gradients, 2 runs (20 atoms): 7 s (324 k-points) and 8 s (650 k-points) on 16 vCPUs (AMD EPYC)."]}}